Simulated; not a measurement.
{"formula": "InAs", "crystal": "InAs", "space_group": "F-43m", "property": "how much a point defect lowers the lattice thermal conductivity", "of": {"defect": "Mo on In's site", "site": "4a (0, 0, 0)", "charge": 1, "unpaired_electrons": 2, "guest's_distance_from_that_site_in_r²SCAN_Å": 0.0, "masses_amu": {"Mo": 96.0, "In": 114.8}, "1e20_per_cm3_as_percent_of_the_atoms": 0.29}, "series": ["Defects on In's site in InAs, at a charge of +1, as scatterers of heat", "Mo on In's site in InAs, at each charge, as a scatterer of heat", "Mo on In's site in different crystals, at a charge of +1, as a scatterer of heat"], "method": {"programs": "VASP 6.6.1 for the forces, phono3py 4.13 for three-phonon scattering and the Boltzmann equation, FourPhonon 1.3 for four-phonon scattering, and our own scripts for the sum over the three lowest branches, isotope scattering (by Tamura's formula), relaxations, force constants and T-matrix", "steps": ["The defect's spin and starting structure were taken from a separate search of ours in VASP, among several structures.", "It was relaxed in r²SCAN in supercells of 64 and 216 sites, and from r²SCAN's structure in HSE06 and in PBEsol in 64, each at that method's own lattice constants, in a uniform background charge, with its spin held. Since one k-point can distort a defect in the small supercell, r²SCAN relaxed it there with 4 symmetric ones, and the force that one alone then leaves was taken out of the other two methods' relaxations. Its distances and stretching constants are given for the large supercell in r²SCAN, and for the small one in the other two. ", "In each of those, force constants were calculated for the guest and its first neighbours, and for any far-moved or spin-bearing atoms and their neighbours, by moves of ±0.02 Å, with symmetry used for equivalent atoms. In r²SCAN's small supercell that was done for the nearest 17 atoms, out to about the second neighbours, and every method takes the outer ones' part from there. HSE06 and PBEsol take the change from the small supercell to the large one from r²SCAN. Further out, to about 12 Å, the change in the force constants comes from the defect's strain and the pure crystal's third-order constants.", "Each phonon's rate of scattering is the T-matrix's, which holds to all orders for one defect in an endless crystal (after Mingo and others, 2010). It's averaged over the defect's orientations, multiplied by the concentration, and added to the phonon's other rates. A rate that is given for a frequency is a weighted mean over the phonons within about 12% of it, each scaled to it as the fourth power (or within about 20% and as the square, for the pure crystal's). So near a sharp resonance it can be far from the rate at that very frequency. Mass and bonds interfere, so their separate parts don't add up to the whole. A resonance here is a frequency at which one scattering channel's phase shift rises through an odd multiple of π/2, where that channel scatters as strongly as it can. It may be sharp or very broad, and is counted only if the shift goes on by at least 0.1π before it falls back. The shifts are found with the crystal's spectrum smoothed over about 0.2% of its highest frequency, so a resonance that needs a sharper feature of that spectrum, such as a flat band's edge, isn't counted. In 200 tests on coarser grids of frequencies and wavevectors, 96% gave the same result within 3%. In the others the lowest resonance moved by up to 60%, or was found on only one grid.", "The pure crystal was relaxed in each method, at 0 K and with no thermal expansion. HSE06's was relaxed in r²SCAN with the hybrid's change in the forces and stress added, as found in a supercell of 64 atoms.", "Its harmonic force constants come from moving each atom by ±0.02 Å, in r²SCAN in a supercell of 216 atoms. HSE06's and PBEsol's are those, plus the method's own difference from r²SCAN in 64 atoms. Each supercell has one k-point, away from Γ, and a cutoff of 420 eV. The host's In has its d shell in the PAW core. The dipoles' long-range part has VASP's Born charges in PBEsol, and the electronic permittivity in HSE06 from our DFT code. It's multiplied by 1.01 in HSE06 and 0.86 in PBEsol, as fitted to their distant force constants.", "Its third- and fourth-order constants were fitted to the forces in small, randomly shaken supercells, in r²SCAN and in PBEsol. HSE06 has no fit of its own. It takes r²SCAN's, with the third order multiplied by 1.03, the ratio of the two methods' cubic forces in one shaken supercell.", "The conductivity is the lattice's alone, with three-phonon, four-phonon and natural isotope scattering, and is a mean over directions unless one is named. Relaxation times were summed over a mesh of 29,791 wavevectors, except in the three lowest branches, which our own script summed over 6,000 distinct ones that crowd towards Γ. There the three- and four-phonon rates are interpolated, with the three-phonon ones near Γ calculated on meshes two and four times as fine. For longer waves than were calculated, both are taken to fall as the square of the frequency. What the full solution of the Boltzmann equation adds to the relaxation times' result was taken from a mesh of 9,261 wavevectors, and the tunnelling between branches was added."], "known_error": "This method missed our pass mark against measurements at 300 K. For 11 impurities that give few free carriers, r²SCAN's added thermal resistivity is typically off by a factor of 1.6, either way, where the mark was 1.5. The worst three are off by 2.5 to 3, and the conductivity itself typically by 22%. Of 21 pairs of their samples that differ clearly, 15 are in the right order. A twelfth impurity gave no result. It's much worse for dopants that give free carriers. For five in Si, 3C-SiC and GaN, the measured added resistivity is typically four times r²SCAN's, and can be far more, probably because the carriers' own scattering is left out. So these values aren't those of a crystal with that many free carriers. The change in the force constants is cut off beyond the nearest atoms, in every method alike. Against r²SCAN's own forces for a frozen sound wave, on ten dopants, that put the bonds' part of the scattering off by about 10% in the middle of the acoustic band, and by a typical factor of 1.5 (2.7 at worst) at the lowest frequencies tested, either way. Against published calculations of 12 defects, r²SCAN's added resistivity is within 40% for nine. For three shallow dopants it's about two to four times smaller than theirs, which we haven't explained."}, "results": {"r²SCAN": {"mean_conductivity_at_300_K_without_free_carriers_W_per_m_K": {"pure": 25.3, "1e17 per cm³": 25.3, "1e18 per cm³": 25.2, "1e19 per cm³": 24.4, "1e20 per cm³": 19.6, "1e21 per cm³": 11.1}, "defects_per_cm3_that_lower_it_by": {"a tenth": 3.3e+19, "half": 6.3e+20}, "with_1e20_defects_per_cm3": {"fall_at_300_K_percent": 22, "added_thermal_resistivity_at_300_K_m_K_per_kW": 11, "conductivity_at_300_K_with_part_of_the_scattering_W_per_m_K": {"the change of mass alone": 24.8, "the change of the bonds alone": 20.0}, "other_conductivities_W_per_m_K": {"at 200 K": {"pure": 42.9, "with_defects": 29.4}, "at 400 K": {"pure": 17.5, "with_defects": 14.6}, "at 600 K": {"pure": 10.3, "with_defects": 9.24}, "with boundaries that limit free paths to 20 nm, at 300 K": {"pure": 3.37, "with_defects": 2.91}, "with boundaries that limit free paths to 100 nm, at 300 K": {"pure": 7.73, "with_defects": 6.17}, "with boundaries that limit free paths to 1000 nm, at 300 K": {"pure": 16.4, "with_defects": 12.3}}, "below_which_half_of_the_heat_is_carried_by_relaxation_times_at_300_K": {"frequency_THz": {"pure": 1.1}, "free_path_nm": {"pure": 420}}, "mean_scattering_rates_of_phonons_at_300_K_per_ns": {"0.5 THz": {"by_the_defects": 0.034, "by_their_mass_alone": 0.0018, "by_their_bonds_alone": 0.031, "in_the_pure_crystal": 2.8}, "1 THz": {"by_the_defects": 1.5, "by_their_mass_alone": 0.049, "by_their_bonds_alone": 1.4, "in_the_pure_crystal": 5.0}, "1.5 THz": {"by_the_defects": 18, "by_their_mass_alone": 0.98, "by_their_bonds_alone": 17, "in_the_pure_crystal": 29}, "2 THz": {"by_the_defects": 57, "by_their_mass_alone": 1.6, "by_their_bonds_alone": 49, "in_the_pure_crystal": 100}}}, "lowest_resonance": {"frequency_THz": 2.3}, "the_guest's_neighbours": [{"to": "4 As", "distance_Å": 2.48, "stretching_constant_eV_per_Å2": 7.4}], "In's_neighbours_in_the_pure_crystal": [{"to": "4 As", "distance_Å": 2.65, "stretching_constant_eV_per_Å2": 5.2}], "principal_stiffnesses_against_moving_that_atom_alone_eV_per_Å2": {"Mo": [13.4, 13.4, 13.4], "In in the pure crystal": [8.2, 8.2, 8.2]}}, "HSE06": {"mean_conductivity_at_300_K_without_free_carriers_W_per_m_K": {"pure": 28.4, "1e17 per cm³": 28.4, "1e18 per cm³": 28.3, "1e19 per cm³": 27.5, "1e20 per cm³": 22.1, "1e21 per cm³": 12.1}, "defects_per_cm3_that_lower_it_by": {"a tenth": 3.4e+19, "half": 5.9e+20}, "with_1e20_defects_per_cm3": {"fall_at_300_K_percent": 22, "added_thermal_resistivity_at_300_K_m_K_per_kW": 10, "conductivity_at_300_K_with_part_of_the_scattering_W_per_m_K": {"the change of mass alone": 27.8, "the change of the bonds alone": 22.5}, "other_conductivities_W_per_m_K": {"at 200 K": {"pure": 47.7, "with_defects": 33.0}, "at 400 K": {"pure": 19.9, "with_defects": 16.5}, "at 600 K": {"pure": 11.9, "with_defects": 10.6}, "with boundaries that limit free paths to 20 nm, at 300 K": {"pure": 3.5, "with_defects": 3.05}, "with boundaries that limit free paths to 100 nm, at 300 K": {"pure": 8.21, "with_defects": 6.64}, "with boundaries that limit free paths to 1000 nm, at 300 K": {"pure": 18.0, "with_defects": 13.6}}, "below_which_half_of_the_heat_is_carried_by_relaxation_times_at_300_K": {"frequency_THz": {"pure": 1.1}, "free_path_nm": {"pure": 470}}, "mean_scattering_rates_of_phonons_at_300_K_per_ns": {"0.5 THz": {"by_the_defects": 0.031, "by_their_mass_alone": 0.0015, "by_their_bonds_alone": 0.029, "in_the_pure_crystal": 2.5}, "1 THz": {"by_the_defects": 1.2, "by_their_mass_alone": 0.039, "by_their_bonds_alone": 1.1, "in_the_pure_crystal": 4.1}, "1.5 THz": {"by_the_defects": 12, "by_their_mass_alone": 0.64, "by_their_bonds_alone": 12, "in_the_pure_crystal": 23}, "2 THz": {"by_the_defects": 49, "by_their_mass_alone": 2.0, "by_their_bonds_alone": 42, "in_the_pure_crystal": 88}}}, "lowest_resonance": "none up to 2.9 THz, below which over 90% of the pure crystal's heat is carried", "the_guest's_neighbours": [{"to": "4 As", "distance_Å": 2.49, "stretching_constant_eV_per_Å2": 7.1}], "In's_neighbours_in_the_pure_crystal": [{"to": "4 As", "distance_Å": 2.65, "stretching_constant_eV_per_Å2": 5.3}], "principal_stiffnesses_against_moving_that_atom_alone_eV_per_Å2": {"Mo": [13.1, 13.1, 13.1], "In in the pure crystal": [8.4, 8.4, 8.4]}}, "PBEsol": {"mean_conductivity_at_300_K_without_free_carriers_W_per_m_K": {"pure": 21.6, "1e17 per cm³": 21.5, "1e18 per cm³": 21.4, "1e19 per cm³": 20.5, "1e20 per cm³": 15.6, "1e21 per cm³": 8.68}, "defects_per_cm3_that_lower_it_by": {"a tenth": 2.3e+19, "half": 4.6e+20}, "with_1e20_defects_per_cm3": {"fall_at_300_K_percent": 27, "added_thermal_resistivity_at_300_K_m_K_per_kW": 18, "conductivity_at_300_K_with_part_of_the_scattering_W_per_m_K": {"the change of mass alone": 21.1, "the change of the bonds alone": 15.8}, "other_conductivities_W_per_m_K": {"at 200 K": {"pure": 37.1, "with_defects": 23.3}, "at 400 K": {"pure": 14.6, "with_defects": 11.5}, "at 600 K": {"pure": 8.51, "with_defects": 7.39}, "with boundaries that limit free paths to 20 nm, at 300 K": {"pure": 3.21, "with_defects": 2.64}, "with boundaries that limit free paths to 100 nm, at 300 K": {"pure": 7.06, "with_defects": 5.21}, "with boundaries that limit free paths to 1000 nm, at 300 K": {"pure": 14.2, "with_defects": 9.79}}, "below_which_half_of_the_heat_is_carried_by_relaxation_times_at_300_K": {"frequency_THz": {"pure": 1.0}, "free_path_nm": {"pure": 360}}, "mean_scattering_rates_of_phonons_at_300_K_per_ns": {"0.5 THz": {"by_the_defects": 0.071, "by_their_mass_alone": 0.0021, "by_their_bonds_alone": 0.067, "in_the_pure_crystal": 3.2}, "1 THz": {"by_the_defects": 4.3, "by_their_mass_alone": 0.069, "by_their_bonds_alone": 4.1, "in_the_pure_crystal": 7.5}, "1.5 THz": {"by_the_defects": 40, "by_their_mass_alone": 1.6, "by_their_bonds_alone": 39, "in_the_pure_crystal": 40}, "2 THz": {"by_the_defects": 54, "by_their_mass_alone": 1.8, "by_their_bonds_alone": 45, "in_the_pure_crystal": 110}}}, "lowest_resonance": "none up to 2.6 THz, below which over 90% of the pure crystal's heat is carried", "the_guest's_neighbours": [{"to": "4 As", "distance_Å": 2.46, "stretching_constant_eV_per_Å2": 7.9}], "In's_neighbours_in_the_pure_crystal": [{"to": "4 As", "distance_Å": 2.65, "stretching_constant_eV_per_Å2": 5.2}], "principal_stiffnesses_against_moving_that_atom_alone_eV_per_Å2": {"Mo": [14.2, 14.2, 14.2], "In in the pure crystal": [7.9, 7.9, 7.9]}}}, "agreement": "At 300 K, 1e20 of these defects per cm³ lower the mean conductivity by 22% in r²SCAN, 22% in HSE06 and 27% in PBEsol. So the methods roughly agree on the added resistivity, whose largest value is 1.75 times the smallest. Beside that of the In that it replaces, the guest's mean stiffness is 65% higher in r²SCAN, 56% higher in HSE06 and 80% higher in PBEsol. In every method the change of the bonds alone scatters more than that of mass. The lowest resonance is at 2.3 THz in r²SCAN, but HSE06 and PBEsol have none in the range that was searched.", "structure": {"host": {"cell_in_Å": {"r²SCAN": {"a": 6.131}, "HSE06": {"a": 6.109}, "PBEsol": {"a": 6.123}}, "sites_in_r²SCAN": [["In", "4a", 0.0, 0.0, 0.0], ["As", "4c", 0.25, 0.25, 0.25]], "starting_structure": "a measured one from the Crystallography Open Database"}, "the_guest's_place_in_r²SCAN_as_fractions_of_the_cell": [0.0, 0.0, 0.0], "nearby_atoms_in_r²SCAN_in_Å_from_the_guest_with_x_along_a_and_y_in_the_plane_of_a_and_b": [["Mo", 0.0, 0.0, 0.0], ["As", 1.43, 1.43, 1.43], ["As", -1.43, -1.43, 1.43], ["As", -1.43, 1.43, -1.43], ["As", 1.43, -1.43, -1.43], ["In", 3.05, 3.05, -0.02], ["In", -3.05, -3.05, -0.02], ["In", -3.05, -0.02, -3.05], ["In", 0.02, 3.05, -3.05], ["In", 3.05, -0.02, 3.05], ["In", 0.02, -3.05, 3.05], ["In", 3.05, -3.05, 0.02], ["In", -0.02, -3.05, -3.05], ["In", 3.05, 0.02, -3.05], ["In", -3.05, 3.05, 0.02], ["In", -3.05, 0.02, 3.05], ["In", -0.02, 3.05, 3.05]]}, "notes": {"on all the methods": ["These values are for this defect alone, spread at random, with no clusters or precipitates. The higher concentrations may be far more than the crystal can dissolve.", "A charged defect comes with free carriers or with other defects that balance its charge, and their own scattering is left out, as is any heat that carriers conduct. For a shallow dopant, the free carriers can scatter more than the dopant does.", "The charge's pull on the ions is included only within the supercell. In 16 tests in r²SCAN, carrying it on to 11 Å by Coulomb's law typically raised the added resistivity by about 10% (from −4 to +21%), so it's probably a little low here, unless other charges screen that pull. The rates at the lowest frequencies typically rose by half, and at most nearly threefold, while some others fell. In 56 more tests it moved the lowest resonance by over 10% in about a tenth, and at most by a factor of two.", "Scattering by the defect's spin, or by its hopping between equivalent distortions, is left out.", "Spin–orbit coupling is left out.", "In r²SCAN, the added resistivity at 1e20 per cm³ changes by 1.6% without the finest mesh of wavevectors, by relaxation times, and by 0.97% if the second neighbours' own force constants come from the strain alone.", "The pure crystal's band gap closes, or nearly so, at Γ in r²SCAN and PBEsol. The supercells' k-points avoid Γ, and have a gap.", "The pure crystal's own force constants and scattering rates were calculated once beforehand, in 125 core-hours, which the runs below leave out.", "VASP prints its BRMIX warning once in a charged cell's first, rough run, since that starts from neutral atoms' density. That one is harmless."], "on r²SCAN": ["Left free, it lost some of the symmetry of r²SCAN's structure in the small supercell, but gained under 1 meV by that. The single k-point lacks that symmetry too and is the likely cause, so it was relaxed again with the symmetry held, and that is the structure used."]}, "run_times": ["r²SCAN relaxation in VASP, 13 runs (64 to 216 atoms): 604 to 3,480 s each on 32 vCPUs (AMD EPYC, Intel Xeon).", "r²SCAN relaxation in VASP (64 atoms): 161 s on 16 vCPUs (AMD EPYC).", "r²SCAN force constants in VASP (64 atoms): 1,471 s on 16 vCPUs (AMD EPYC).", "the change in the force constants, and the supercell's stability, 4 runs: 1 to 3 s each on 4 vCPUs (AMD EPYC, Intel Xeon).", "r²SCAN force constants in VASP, 2 runs (216 atoms): 4,706 to 5,401 s each on 32 vCPUs (AMD EPYC).", "the change in the force constants, matched between the supercells, 3 runs: 1 to 2 s each on 4 vCPUs (Intel Xeon).", "the T-matrix, and the Boltzmann equation in phono3py, 3 runs: 286 to 458 s each on 16 vCPUs (AMD EPYC, Intel Xeon).", "the scattering's phase shifts, for any resonances, 3 runs: 85 to 93 s each on 16 vCPUs (AMD EPYC, Intel Xeon).", "HSE06 relaxation in VASP (64 atoms): 765 s on 32 vCPUs (AMD EPYC).", "HSE06 single point, with the orbitals' phases, in VASP (64 atoms): 323 s on 32 vCPUs (Intel Xeon).", "HSE06 force constants in VASP (64 atoms): 1,808 s on 32 vCPUs (AMD EPYC).", "PBEsol relaxation in VASP, 2 runs (64 atoms): 566 to 670 s each on 16 vCPUs (AMD EPYC).", "PBEsol force constants in VASP (64 atoms): 420 s on 16 vCPUs (Intel Xeon)."]}